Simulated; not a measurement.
{"formula": "Ga5Bi", "space_group": "Cmmm", "property": "relaxed structure and formation energy", "method": {"name": "r²SCAN", "program": "dft", "known_error": "On alloys and other crystals with few anions or none in our tests, it missed measured formation enthalpies by 0.05 eV per atom and volumes by 1.5% on average. Its competing phases and elements may have used any of our builds. Put on one zero, their energies agreed within 0.13 meV per atom in nine of ten, but about one magnetic run in fifty ended in another state."}, "notes": ["The values with spin–orbit coupling rest on a further run, with no atom moved. All the others leave it out.", "The hull is built from a list of measured and predicted phases of these elements, in the same method. Most of those were relaxed by a learned potential and then loosely by DFT, which in a few left the potential's cell as it was.", "Without spin–orbit coupling, which lowers free atoms of Tl, Pb, Bi and Po, the cohesive energy is too high.", "The states at the Fermi level are averaged over about 0.1 eV.", "A label such as Ga1 counts that element's sites, in the structure's order.", "The formation energy is relative to α-Ga and rhombohedral Bi.", "Our list of phases has no other structure of this formula, so none was compared."], "caution": "Some of these results are doubtful; see the notes after them.", "values": {"formation_energy_eV_per_atom": 0.186, "energy_above_hull_meV_per_atom": 195, "cohesive_energy_eV_per_atom": 2.56, "band_gap_eV": 0.0, "states_at_fermi_level_per_eV_per_atom": 0.38, "unenhanced_sommerfeld_coefficient_mJ_per_K2_per_mol_of_atoms": 0.89, "density_g_per_cm3": 7.34, "volume_Å3_per_atom": 21.02, "magnetic_order": "none", "formation_energy_with_spin_orbit_eV_per_atom": 0.196, "band_gap_with_spin_orbit_eV": 0.0, "states_at_fermi_level_with_spin_orbit_per_eV_per_atom": 0.37, "dimensions_of_bonding": 3, "is_polar": false, "nearest_neighbours_Å": {"Ga–Ga": 2.66, "Ga–Bi": 3.12}, "neighbours": {"Ga1": "4 Ga at 2.72 Å and 4 Bi at 3.29 Å", "Ga2": "8 Ga (2 at 2.66, 2 at 2.90 and 4 at 3.33 Å) and 2 Bi at 3.12 Å", "Ga3": "8 Ga (2 at 2.66, 2 at 2.72 and 4 at 3.33 Å) and 2 Bi at 3.22 Å", "Bi": "12 Ga (4 at 3.12, 4 at 3.22 and 4 at 3.29 Å) [distorted cuboctahedron]"}, "shortest_distances_of_other_pairs_Å": {"Bi–Bi": 3.95}, "lowest_mixture_of_other_formulas": [{"formula": "Ga", "share_of_atoms": 0.667}, {"formula": "GaBi", "space_group": "F-43m", "share_of_atoms": 0.333, "formation_energy_eV_per_atom": -0.025, "structure_is_from": "the Materials Project"}], "energy_above_that_mixture_meV_per_atom": 195}, "structure": {"cell": {"a": 5.257, "b": 12.139, "c": 3.952}, "sites": [["Ga", "2a", 0, 0, 0], ["Ga", "4i", 0, 0.3006, 0], ["Ga", "4j", 0, 0.1537, 0.5], ["Bi", "2c", 0.5, 0, 0.5]], "relaxed_in": "r²SCAN", "before_relaxation": {"source": "a calculated one from the Alexandria database", "space_group": "Cmmm", "cell": {"a": 4.647, "b": 12.021, "c": 4.675}, "sites": [["Ga", "2a", 0, 0, 0], ["Ga", "4i", 0, 0.3205, 0], ["Ga", "4j", 0, 0.1747, 0.5], ["Bi", "2c", 0.5, 0, 0.5]]}}, "notes_on_the_results": {"notes": ["DFT reaches this structure both by itself and after a learned potential has taken the relaxation's first steps. No distortion of lower symmetry was looked for, except any that an order of spins or orbitals brings, so the crystal may be unstable against one.", "The crystal's relaxation moved far from the starting structure.", "No moments survive from a start with parallel spins."]}, "run_times": {"relaxation_and_ground_state": ["The learned potential PET-MAD, first guess at the structure, which DFT may not use (6 atoms): 16 s on 4 vCPUs (AMD EPYC).", "r²SCAN single point, 4 runs (6 atoms): from 7 s (280 k-points, light settings) to 11 s (280 k-points, spin-polarised, light settings) on 4 vCPUs (AMD EPYC), summing to 38 s.", "r²SCAN relaxation, 7 runs (6 atoms): from 9 s (120 k-points, 4 steps) to 42 s (336 k-points, 15 steps) on 4 vCPUs (AMD EPYC), summing to 2.2 min.", "r²SCAN relaxation (6 atoms, 720 k-points, 9 steps): 15 s on 16 vCPUs (AMD EPYC).", "r²SCAN single point with band energies (6 atoms, 384 k-points, bands at 289 k-points): 8 s on 16 vCPUs (AMD EPYC).", "r²SCAN single point with density of states (6 atoms, 192 k-points, 1,536-point k-mesh for the density of states): 14 s on 4 vCPUs (AMD EPYC).", "r²SCAN+SOC single point with density of states (6 atoms, 192 k-points, 1,536-point k-mesh for the density of states): 26 s on 16 vCPUs (AMD EPYC).", "Together these used 27 vCPU-minutes."]}}